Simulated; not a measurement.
{"formula": "K3Ir2H9", "space_group": "P6_3/mmc", "property": "band gap under pressure", "method": {"name": "r²SCAN, from cells of slightly less and more volume with the shape and atoms relaxed, at 0 K", "program": "dft", "known_error": "In our tests of r²SCAN on nine mostly stiff crystals without moments, the gap's dE/d ln V was on average 1.0 eV from the measured one and its dE/dP 7 meV per GPa, though a soft crystal's error per GPa can be many times that."}, "notes": ["The slopes leave out spin–orbit coupling, which can change them.", "The remaining notes are on the crystal's structure and ground state.", "The gap in r²SCAN is typically 20 to 30% too narrow, by our tests.", "With spin–orbit coupling a gap in r²SCAN is usually too narrow, so it needn't be nearer the real one than the gap without."], "caution": "Some of these results are doubtful; see the notes after them.", "structure": {"cell": {"a": 5.681, "c": 14.492}, "sites": [["K", "2b", 0, 0, 0.25], ["K", "4f", "1/3", "2/3", 0.084], ["Ir", "4f", "1/3", "2/3", 0.6632], ["H", "6h", 0.5281, 0.0562, 0.25], ["H", "12k", 0.2094, 0.4188, 0.5908]], "relaxed_in": "r²SCAN", "starting_structure": "a calculated one from the Alexandria database"}, "values": {"gap_slope_with_pressure_meV_per_GPa": 18.5, "gap_slope_with_log_volume_eV": -0.39, "least_direct_gap_slope_with_log_volume_eV": -0.4, "hydrostatic_bulk_modulus_GPa": 21.3}, "ground_state": {"method": "r²SCAN", "program": "dft", "energy_above_hull_meV_per_atom": 0, "band_gap_eV": 2.57, "band_gap_with_spin_orbit_eV": 2.45, "magnetic_order": "none"}, "notes_on_the_results": {"notes": ["With 2% less and more volume (steps of 0.02 in ln V), and the shape and atoms relaxed, the pressure changes by +0.44 and −0.41 GPa, which is a bulk modulus of 21.3 GPa. Each 1% of volume changes a by 0.35% and c by 0.30%.", "The r²SCAN gap changes by +8 meV when squeezed and by −8 meV when stretched, so dE/d ln V is −0.39 eV and dE/dP is 18.5 meV per GPa.", "The gap stays direct, so the least direct gap has nearly the same slope.", "A slope of under 1 eV in the volume is within the method's error, so even its sign is unsure."]}, "run_times": {"this_property": ["r²SCAN relaxation in a fixed cell, 5 runs (28 atoms, 147 k-points): from 6 s (5 steps) to 15 s (2 steps) on 16 vCPUs, summing to 47 s.", "r²SCAN single point with band energies, 3 runs (28 atoms, 32 k-points, bands at 21 k-points): 8 to 15 s each on 16 vCPUs (Intel Xeon), summing to 32 s.", "Together these used 21 vCPU-minutes."]}}